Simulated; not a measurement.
{"formula": "Cs2KAs", "space_group": "P6_3/mmc", "property": "spin–orbit splittings at the band edges", "method": {"name": "r²SCAN with spin–orbit coupling", "program": "dft", "known_error": "In our tests on 11 semiconductors with no atom heavier than tellurium, r²SCAN's split-off energies were typically 5% under the measured ones (in Carrier and Wei, arXiv:cond-mat/0403409), while its gaps are usually too narrow, and its spin splittings have had only one test against measurement (Sakano et al., arXiv:1205.3005)."}, "notes": ["The bands, and so the gap, were made self-consistent with spin–orbit coupling, with no atom moved.", "The crystal has an inversion, which with time reversal keeps every level twofold, so no band's spins are split."], "caution": "The crystal's structure or ground state is in some doubt; see the notes after the results.", "structure": {"cell": {"a": 5.879, "c": 11.448}, "sites": [["Cs", "4f", "1/3", "2/3", 0.5843], ["K", "2b", 0, 0, 0.25], ["As", "2c", "1/3", "2/3", 0.25]], "relaxed_in": "r²SCAN+rVV10", "starting_structure": "a calculated one, made by putting other elements into a structure from the Materials Project or the Crystallography Open Database and relaxing it with the learned potential PET-OMat"}, "values": {"r²SCAN_gap_without_the_coupling_eV": 0.45, "r²SCAN_gap_with_the_coupling_eV": 0.44, "valence_top_at": "M", "conduction_bottom_at": "Γ", "valence_spin_splitting_meV": 0, "valence_spin_splitting_coefficient_α_eV_Å": 0, "conduction_spin_splitting_meV": 0, "conduction_spin_splitting_coefficient_α_eV_Å": 0}, "ground_state": {"method": "r²SCAN+rVV10", "program": "dft", "energy_above_hull_meV_per_atom": 0, "magnetic_order": "none"}, "notes_on_the_results": {"notes": ["Without the coupling, neither edge is a threefold level that lies clear of the other bands, so no split-off energy is given.", "The remaining notes are on the crystal's structure and ground state.", "In r²SCAN+rVV10, a gap as narrow as this crystal's is often half the real one, or less."]}, "run_times": {"this_property": ["r²SCAN single point, 2 runs (8 atoms): 7 s (32 k-points) and 17 s (196 k-points) on 4 vCPUs (Intel Xeon).", "r²SCAN single point with band energies, 3 runs (8 atoms, 81 k-points): from 13 s (bands at 10 k-points) to 25 s (bands at 57 k-points) on 4 vCPUs (Intel Xeon), summing to 53 s.", "r²SCAN+SOC single point with band energies (8 atoms, 75 k-points, with a search for the band edges over many further k-points): 16 s on 16 vCPUs (Intel Xeon).", "Together these used 9.4 vCPU-minutes."]}}